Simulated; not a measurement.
{"formula": "C9H12N4O3", "space_group": "P-1", "property": "band gap", "method": {"name": "HSE06, without phonons or spin–orbit coupling, but for the values that name the coupling", "program": "dft", "known_error": "In our tests on crystals of molecules or rare-gas atoms, HSE06's gap was 2 to 4.6 eV narrower than our G₀W₀'s and 3.8 narrower than one measured band gap, though 0.3 above one edge of absorption."}, "notes": ["HSE06's band edges were sought on its k-mesh, at points where the ground state's bands lie at or near their edges, and where its own levels pointed to a narrower gap. So a place that symmetry doesn't fix is usually taken from those bands, and is only rough.", "Coordinates of k are in the reciprocal axes of the conventional cell."], "structure": {"cell": {"a": 6.962, "b": 7.342, "c": 9.767, "alpha": 84.6, "beta": 90.12, "gamma": 80.4}, "sites": [["C", "2i", 0.0761, 0.1239, 0.2568], ["C", "2i", 0.1272, 0.7948, 0.5784], ["C", "2i", 0.1685, 0.3725, 0.8337], ["C", "2i", 0.2089, 0.91, 0.6537], ["C", "2i", 0.2245, 0.245, 0.0418], ["C", "2i", 0.2301, 0.5015, 0.9077], ["C", "2i", 0.2514, 0.108, 0.1673], ["C", "2i", 0.3085, 0.908, 0.1307], ["C", "2i", 0.3744, 0.7735, 0.2573], ["H", "2i", 0.1053, 0.0478, 0.8317], ["H", "2i", 0.156, 0.2923, 0.4074], ["H", "2i", 0.1319, 0.3828, 0.7255], ["H", "2i", 0.1798, 0.7246, 0.4908], ["H", "2i", 0.1891, 0.8624, 0.0779], ["H", "2i", 0.2571, 0.6399, 0.8782], ["H", "2i", 0.3034, 0.4869, 0.1213], ["H", "2i", 0.3423, 0.9663, 0.6413], ["H", "2i", 0.3689, 0.1409, 0.2303], ["H", "2i", 0.3577, 0.4657, 0.4022], ["H", "2i", 0.4113, 0.3118, 0.5327], ["H", "2i", 0.4311, 0.8997, 0.0604], ["O", "2i", 0.3041, 0.3887, 0.4759], ["O", "2i", 0.3556, 0.606, 0.2525], ["O", "2i", 0.4439, 0.8376, 0.3572], ["N", "2i", 0.0488, 0.224, 0.3641], ["N", "2i", 0.0798, 0.9582, 0.7562], ["N", "2i", 0.1652, 0.2127, 0.9185], ["N", "2i", 0.2652, 0.4189, 0.039]], "relaxed_in": "r²SCAN+rVV10", "starting_structure": "a measured one from the Crystallography Open Database"}, "values": {"band_gap_eV": 5.19, "gap_type": "indirect, but nearly direct", "valence_top_at": "zone-boundary point k = (0, 0, 0.5)", "conduction_bottom_at": "zone-boundary point k = (0.5, 0.5, 0)", "least_direct_gap_eV": 5.22, "least_direct_gap_at": "near k = (0.1, 0.45, −0.16)", "band_gap_with_spin_orbit_eV": 5.19}, "ground_state": {"method": "r²SCAN+rVV10", "program": "dft", "energy_above_hull_meV_per_atom": 155, "band_gap_eV": 4.3, "magnetic_order": "none"}, "notes_on_the_results": {"notes": ["Spin–orbit coupling doesn't change the gap in r²SCAN on this structure, and so is taken not to change HSE06's."]}, "run_times": {"this_property": ["HSE06 single point with band energies (56 atoms, 12 k-points, bands at 7 k-points): 31 s on 16 vCPUs (AMD EPYC).", "r²SCAN single point, 2 runs (56 atoms): 9 s (24 k-points) and 16 s (90 k-points) on 16 vCPUs (AMD EPYC).", "r²SCAN single point with band energies, 2 runs (56 atoms, 24 k-points): 13 s (bands at 61 k-points) and 31 s (bands at 108 k-points) on 16 vCPUs (AMD EPYC).", "r²SCAN+SOC single point with band energies (56 atoms, 24 k-points, with a search for the band edges over many further k-points): 24 s on 16 vCPUs (AMD EPYC).", "Together these used 33 vCPU-minutes.", "Of these, the runs added for a study of the band edges with spin–orbit coupling (methods run: r²SCAN, r²SCAN+SOC) used 25 vCPU-minutes.", "A calculation may also rest on runs that weren't added for it."]}}